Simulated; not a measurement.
{"formula": "Mg4SnSe6", "space_group": "Cc", "property": "point defect", "of": {"defect": "interstitial Se"}, "method": {"name": "r²SCAN+rVV10 supercell at one k-point, searched from several starting structures in PBEsol, corrected for its size, and set against HSE06's band edges", "program": "VASP 6.6.1, with our DFT code for the band edges and the permittivity, and pydefect 0.10.1 for the correction"}, "notes": ["Charges from +2 to −2 were calculated, in a supercell of 66 atoms whose images lie 12.8 Å apart. There, at one mean-value k-point, away from Γ, VASP relaxed 16 defect structures with PBEsol, and then, with r²SCAN+rVV10, the best at each charge that the defect held. A relaxation stops, often at its first step in the second functional, once it is predicted to gain under 4 meV more in the first or 8 meV in the second, and that gain is counted. One that runs out of steps may have up to 50 meV left. The size correction (after Kumagai and Oba) uses a static permittivity of 9.3 to 11.1 by axis.", "Each charge's spin was chosen at a k-point that splits degenerate levels, and in PBEsol unless another came close there, so a higher one may be the true one. Only its likeliest places were calculated, so a lower one may have been missed. Only the nearest neighbours are listed, so longer bonds may be left out.", "The remaining notes are on the crystal's structure and ground state.", "The gap in r²SCAN+rVV10 is typically 20 to 30% too narrow, by our tests."], "caution": "Some of these results are doubtful; see the notes after them.", "values": {"stable_charges": null, "transition_levels": null, "formation_energy_with_fermi_level_at_valence_band_top_eV": null, "formation_energy_with_fermi_level_in_mid_gap_eV": null}, "structure": {"cell": {"a": 12.886, "b": 7.339, "c": 13.01, "beta": 108.16}, "sites": [["Mg", "4a", 0, 0.1007, 0], ["Mg", "4a", 0.1253, 0.1031, 0.7897], ["Mg", "4a", 0.152, 0.3814, 0.4848], ["Mg", "4a", 0.3499, 0.1494, 0.1223], ["Sn", "4a", 0.4153, 0.2772, 0.7435], ["Se", "4a", 0.0331, 0.2228, 0.5891], ["Se", "4a", 0.1172, 0.2661, 0.2883], ["Se", "4a", 0.1707, 0.266, 0.9825], ["Se", "4a", 0.3288, 0.0164, 0.8035], ["Se", "4a", 0.345, 0.2156, 0.5418], ["Se", "4a", 0.3928, 0.4018, 0.2919]], "relaxed_in": "r²SCAN+rVV10", "starting_structure": "a calculated one from the Alexandria database"}, "ground_state": {"method": "r²SCAN+rVV10", "program": "our DFT code", "energy_above_hull_meV_per_atom": 100, "magnetic_order": "none"}, "notes_on_the_results": {"notes": ["The band edges are HSE06's, by our DFT code, 2.7 eV apart. Aligned by the mean electrostatic potential, HSE06's valence-band top lies 0.32 eV below r²SCAN+rVV10's, and its conduction-band bottom 0.15 eV above r²SCAN+rVV10's, whose gap is 2.22 eV with the supercell's settings. These values leave out spin–orbit coupling, which narrows the ground state's gap by 0.07 eV. Unless it is said below, a deep level stays put while those edges move, so its depth changes by that edge's shift.", "The defect's levels aren't settled, since at a charge of +2 the whole cell rearranged. Started from the same rearrangement, the perfect supercell gains nothing that matters in PBEsol, so the rearrangement is the defect's own, and reaches too far for this cell.", "The study goes on without counting those runs of the defect, so none of the numbers below is settled. As the Fermi level rises through the gap, the defect's charge goes from +2 to +1, then 0, then −2. (+2/+1) lies 0.36 eV above the valence-band top and 2.32 eV below the conduction-band bottom. (+1/0) lies 0.40 eV above the valence-band top and 2.29 eV below the conduction-band bottom. (0/−2) lies 2.32 eV above the valence-band top and 0.36 eV below the conduction-band bottom. It takes more than one electron at once (negative U), and there the charge −1 lies 0.10 eV higher with its hole self-trapped (and its self-interaction taken out).", "At a charge of −2, it has 2 Mg at 2.57 to 2.61 Å and 1 Sn at 2.63 Å, and 3 Se atoms have moved 0.7 Å away from it. At a charge of 0, it has 2 Se at 2.50 to 2.99 Å and 3 Mg at 2.63 to 2.81 Å, and one Se atom has moved 0.9 Å away from it. At a charge of +1, with one unpaired electron and 64% of the atoms' spin on two Se, it has 1 Se at 2.42 Å and 2 Mg at 2.67 to 2.79 Å, and one Se atom has moved 0.7 Å away from it. At a charge of +2, it has 2 Se at 2.42 to 2.48 Å.", "Formation energy, not settled: 0.44 eV with the Fermi level in mid-gap (−0.32 eV at the valence-band top and −0.28 eV at the conduction-band bottom), under the conditions of growth that favour the defect most, with a chemical potential, counted from the element at 0 K, of −0.07 eV for Se, in equilibrium with solid MgSe from the Materials Project and solid MgSe₂ from the Materials Project. Under the conditions that favour it least, it costs 0.31 eV more. Where the energy is below zero, the defect would form until it had moved the Fermi level. These energies put the crystal 100 meV per atom above its competing phases of other formulas, so it is taken as level with them, which narrows the chemical potentials' range or fixes them.", "At a charge of −1 the defect can capture an electron from the conduction-band bottom, which frees 0.46 eV. Its luminescence isn't settled, since its levels aren't, so these numbers are only for information. The atoms then move, by 6.8 amu^½ Å in mass-weighted distance, and give 0.81 eV to phonons, which is more than that, so it gives off no light. Of that relaxation, 0.14 eV is the correction for the cell's size, mostly for the ions' polarisation beyond it. The motion and its forces are only those within the cell. By the forces that set off that motion, the phonons' mean energy is 21 meV, and so the Huang–Rhys factor is 38. The two states' parabolas cross 0.04 eV up, which is the classical barrier to capture without light. Any error in HSE06's gap passes into these energies. This capture is at the level (−1/−2), 2.22 eV above the valence-band top and 0.46 eV below the conduction-band bottom. That isn't among the levels above, since the state at a charge of −1 misses being stable by 0.10 eV where it comes nearest. In that state the hole traps itself. It is shared by two Se, which close from 3.42 to 3.01 Å and hold 51% and 28% of its orbital.", "At a charge of +2 and −2 at least one starting structure didn't settle, or rearranged the whole cell, and is left out.", "These further numbers aren't settled. Another state at a charge of +2 isn't counted, since the whole cell rearranged. If it is counted, then by r²SCAN+rVV10's own states, at +2, +1, 0, −1 and −2, without the trapped one, (+2/0) lies 0.70 eV above the valence-band top."], "on_the_method": {"known_error": "This sort of defect wasn't checked systematically, but donors' levels deeper than 0.1 eV were 0.4 eV from measured ones on average, and anion vacancies' 0.6 eV; formation energies were 0.5 eV off for Schottky and Frenkel pairs, nearly all in halides, and a like calculation of neutral oxygen vacancies was 0.8 eV off."}}, "run_times": {"this_property": ["Our DFT code, r²SCAN single point (22 atoms, 18 k-points): 14 s on 4 vCPUs (AMD EPYC).", "Our DFT code, r²SCAN single point (22 atoms, 64 k-points): 22 s on 16 vCPUs (Intel Xeon).", "Our DFT code, r²SCAN single point with band energies, 4 runs (22 atoms): from 17 s (32 k-points, bands at 4 k-points) to 44 s (18 k-points, bands at 61 k-points) on 16 vCPUs (Intel Xeon), summing to 1.9 min.", "Our DFT code, HSE06 single point with band energies (22 atoms, 18 k-points, bands at 1 k-point): 2.5 min on 32 vCPUs (Intel Xeon).", "Our DFT code, r²SCAN DFPT Γ-point phonons, permittivity and Born charges with their ground state (22 atoms, 30 k-points, further k-points of its own for the field's response): 5.4 min on 16 vCPUs (Intel Xeon).", "pydefect, finite-size charge corrections, 25 runs: 2 to 4 s each on 4 vCPUs (Intel Xeon), summing to 65 s.", "Its runs, timed or not, include those on the perfect crystal, and any on an element, but not those behind its hull of competing phases."]}}